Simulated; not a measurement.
{"formula": "Fe5Al", "space_group": "Cmmm", "property": "magnetic ground state among collinear orders", "method": {"name": "r²SCAN", "program": "dft", "known_error": "On metals of V to Ni other than oxides and halides in our tests, it told rightly whether a magnet has a net moment or is an antiferromagnet in 82 of 96, made strong magnets' net moments 14% too large on average, and gave moments to 13 of 22 that have no magnetic order. Its competing phases and elements may have used any of our builds. Put on one zero, their energies agreed within 0.13 meV per atom in nine of ten, but about one magnetic run in fifty ended in another state."}, "notes": ["The moments are spins alone, and a site's is that within a sphere whose radius is about 0.4 of its atom's shortest bond.", "A label such as Fe1 counts that element's sites, in the structure's order.", "Moments that are too large can reverse the polarisation's sign, as they do in iron.", "r²SCAN puts the magnetic metals Cr, Fe and Co too low in energy beside many of their compounds, so one that has been made can seem unstable, most of all where that element is among its competing phases.", "In our tests r²SCAN made most magnetic metals' net moments too large, a few by over half. A weak moment can be several times too large, and even a large one may not be real."], "caution": "Some of these results are doubtful; see the notes after them.", "structure": {"cell": {"a": 4.01, "b": 11.975, "c": 3.002}, "sites": [["Fe", "2a", 0, 0, 0], ["Fe", "4i", 0, 0.3283, 0], ["Fe", "4j", 0, 0.1626, 0.5], ["Al", "2c", 0.5, 0, 0.5]], "relaxed_in": "r²SCAN", "starting_structure": "a calculated one from the Alexandria database"}, "values": {"magnetic_order": "ferromagnetic", "kind_of_order_is_decided_in_this_method": true, "net_moment_μB_per_formula_unit": 12.67, "magnetisation_T": 2.05, "site_moments_μB": {"Fe1": 2.51, "Fe2": 2.77, "Fe3": 2.72, "Al": -0.14}, "spin_polarisation_at_fermi_level_percent": -31, "list_of_orders": [{"order": "parallel spins", "energy_meV_per_magnetic_atom": 0}, {"order": "spins opposed in half of the Fe1–Fe3 pairs at 2.46 Å, none of the Fe2–Fe3 pairs at 2.49 Å, none at 2.51 Å and all of the Fe2–Fe2 pairs at 4.11 Å", "energy_meV_per_magnetic_atom": 87}, {"order": "spins opposed in none of the Fe1–Fe3 pairs at 2.46 Å, all of the Fe2–Fe3 pairs at 2.49 Å, none at 2.51 Å and none of the Fe2–Fe2 pairs at 4.11 Å", "energy_meV_per_magnetic_atom": 133}, {"order": "spins opposed in all of the Fe1–Fe3 pairs at 2.46 Å, none of the Fe2–Fe3 pairs at 2.49 Å, none at 2.51 Å and none of the Fe2–Fe2 pairs at 4.11 Å", "energy_meV_per_magnetic_atom": 155}]}, "ground_state": {"method": "r²SCAN", "program": "dft", "energy_above_hull_meV_per_atom": 32}, "notes_on_the_results": {"notes": ["By their coarse meshes of k-points, the list's energies can be several meV off.", "The polarisation is averaged over about 0.1 eV, and is negative since it favours the minority spin.", "The crystal lies 32 meV per atom above another structure of this formula, one built by analogy with a form of Fe₄GaAl, in space group C2/m.", "This is the lowest state found from 29 collinear starts. The list's distances and energies, per Fe, are from rougher runs with fewer k-points, on the structure relaxed from parallel spins. With the two compared states relaxed and with the full k-points, the best other state lies 84 meV per Fe higher. The list leaves out further states, from +140 up."]}}